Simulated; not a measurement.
{"formula": "Tm2Co12P7", "space_group": "P-6", "property": "magnetic ground state among collinear orders", "method": {"name": "r²SCAN", "program": "our DFT code", "known_error": "On metals of V to Ni other than oxides and halides in our tests, it told rightly whether a magnet has a net moment or is an antiferromagnet in 82 of 96, made strong magnets' net moments 14% too large on average, and gave moments to 13 of 22 that have no magnetic order. Its competing phases and elements may have used any of our builds. Put on one zero, their energies agreed within 0.13 meV per atom in nine of ten, but about one magnetic run in fifty ended in another state."}, "notes": ["The moments are spins alone, and a site's is that within a sphere whose radius is about 0.4 of its atom's shortest bond.", "A label such as Co1 counts that element's sites, in the structure's order.", "The polarisation is averaged over about 0.1 eV.", "Moments that are too large can reverse the polarisation's sign, as they do in iron.", "Tm is calculated as trivalent, with its 4f electrons held in the core, so their moment and levels are left out. Its PAW file is pslibrary's, regenerated with an added f projector that was set by agreement with VASP.", "r²SCAN puts the magnetic metals Cr, Fe and Co too low in energy beside many of their compounds, so one that has been made can seem unstable, most of all where that element is among its competing phases.", "In our tests r²SCAN made most magnetic metals' net moments too large, a few by over half. A weak moment can be several times too large, and even a large one may not be real."], "caution": "Some of these results are doubtful; see the notes after them.", "values": {"magnetic_order_without_4f_moments": "ferromagnetic", "kind_of_order_is_decided_in_this_method": true, "net_moment_without_4f_moments_μB_per_formula_unit": 6.46, "magnetisation_without_4f_moments_T": 0.31, "site_moments_without_4f_moments_μB": {"Co1": 0.56, "Co2": 0.34, "Co3": 0.28, "Co4": 1.24, "P1": -0.04}, "spin_polarisation_at_fermi_level_percent_without_4f_moments": 27, "list_of_orders": [{"order": "parallel spins", "energy_meV_per_magnetic_atom": 0}, {"order": "spins opposed in none of the Co1–Co4 pairs at 2.69 Å, none of the Co4–Co4 pairs at 3.06 Å, none at 3.56 Å and 2/3 of the Co1–Co1 pairs at 3.94 Å", "energy_meV_per_magnetic_atom": 13.4}, {"order": "spins opposed in none of the Co1–Co4 pairs at 2.69 Å, 2/3 of the Co4–Co4 pairs at 3.06 Å, none at 3.56 Å and 2/3 of the Co1–Co1 pairs at 3.94 Å", "energy_meV_per_magnetic_atom": 32}]}, "structure": {"cell": {"a": 8.896, "c": 3.563}, "sites": [["Tm", "1a", 0, 0, 0], ["Tm", "1d", "1/3", "2/3", 0.5], ["Co", "3j", 0.0998, 0.3935, 0], ["Co", "3j", 0.3936, 0.2145, 0], ["Co", "3k", 0.049, 0.7674, 0.5], ["Co", "3k", 0.5375, 0.1045, 0.5], ["P", "1e", "2/3", "1/3", 0], ["P", "3j", 0.0765, 0.6296, 0], ["P", "3k", 0.2618, 0.0413, 0.5]], "relaxed_in": "r²SCAN", "starting_structure": "a calculated one from the Materials Project"}, "ground_state": {"method": "r²SCAN", "program": "our DFT code", "energy_above_hull_meV_per_atom": 1}, "notes_on_the_results": {"notes": ["By their coarse meshes of k-points, the list's energies can be several meV off.", "This is the lowest state found from 12 collinear starts. The list's distances and energies, per magnetic atom, are from rougher runs with fewer k-points, on the structure relaxed from parallel spins. With the two compared states relaxed and with the full k-points, the best other state lies 11.1 meV per magnetic atom higher. The list leaves out further states, from +42 up. The atoms that count as magnetic here are half of the Co."]}}